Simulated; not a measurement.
{"formula": "Rb4Y3NpS8", "space_group": "R-3m", "property": "effective masses", "method": {"name": "r²SCAN+rVV10 without spin–orbit coupling or phonons, as the bare bands' conductivity masses, averaged over each edge's carriers at 300 K", "program": "The DFT code and BoltzTraP2 26.3.1", "known_error": "We have no test on magnets or on f bands, whose masses depend strongly on the functional."}, "notes": ["A carrier's mass is the harmonic mean over directions.", "The distance to the next band is the least at one k-point, among the states within 0.1 eV of the edge.", "A density-of-states mass is that of one band with both spins which would hold as many carriers.", "Spin–orbit coupling splits a degenerate valence top, and can make the holes' density-of-states mass lighter.", "The moments are held in their order, which a real crystal may have lost at 300 K. Another order, even of nearly the same energy, can halve or double a heavy mass.", "The calculated cell is nearly 4 copies of a smaller one. That folds the bands, so the next band can be the same one, brought from another wavevector.", "In reality an actinide's 5f bands are much changed by spin–orbit coupling and by correlation, which are left out, so the figures for any edge that is made of them are only a rough guide.", "The remaining notes are on the crystal's structure and ground state.", "A partly filled 5f shell has several states in r²SCAN, and a calculation can end in one that is up to 0.1 eV per atom above the lowest, with another gap and another ranking of the magnetic orders.", "The ground state's moments on neptunium are the spins alone, without the orbital moments that spin–orbit coupling brings. The real moments on neptunium, and their order, may be quite different, or they may vanish.", "r²SCAN puts the filled 5f levels of neptunium too high and the empty ones too low, so the real gap may be much wider than r²SCAN's.", "With spin–orbit coupling a gap in r²SCAN+rVV10 is usually too narrow, so it needn't be nearer the real one than the gap without.", "r²SCAN+rVV10 can choose the wrong magnetic order, or give one to a crystal that really has none."], "caution": "Some of these results are doubtful; see the notes after them.", "structure": {"cell": {"a": 8.16, "c": 22.809}, "sites": [["Rb", "3a", 0, 0, 0], ["Rb", "9e", 0.5, 0, 0], ["Y", "9d", 0.5, 0, 0.5], ["Np", "3b", 0, 0, 0.5], ["S", "6c", 0, 0, 0.2312], ["S", "18h", 0.1637, 0.8363, 0.1018]], "relaxed_in": "r²SCAN+rVV10", "starting_structure": "a calculated one from the Alexandria database"}, "values": {"electron_mass_mₑ": 0.58, "electron_masses_by_direction_mₑ": {"in the ab plane": 0.52, "along c": 0.74}, "electron_density_of_states_mass_mₑ": 0.55, "effective_density_of_conduction_states_at_300_K_per_cm3": 1e+19, "distance_to_the_next_conduction_band_of_its_spin_eV": 0.02, "distance_to_the_conduction_bottom_of_the_other_spin_eV": 0.14, "hole_mass_mₑ": 2.2, "hole_masses_by_direction_mₑ": {"in the ab plane": 1.5, "along c": 27}, "hole_density_of_states_mass_mₑ": 2.7, "effective_density_of_valence_states_at_300_K_per_cm3": 1.1e+20, "distance_to_the_next_valence_band_of_its_spin_eV": 0.0, "distance_to_the_valence_top_of_the_other_spin_eV": 1.77}, "ground_state": {"method": "r²SCAN+rVV10", "program": "dft", "energy_above_hull_meV_per_atom": 2, "magnetic_order": "ferromagnetic", "kind_of_order_is_decided_in_this_method": false}, "notes_on_the_results": {"notes": ["Two bands of one spin meet at the valence top, to within 5 meV.", "The gap of these bands, 0.91 eV, is well under HSE06's, 1.86, so their edges may be other states than the real ones, or have other shapes.", "The remaining notes are on the crystal's structure and ground state.", "The magnetic order is undecided, since the lowest states are too close to rank with confidence.", "The gap depends on the order: in r²SCAN+rVV10 and on the same k-points, another state, with opposed spins and no net moment, has a gap that is 0.09 eV wider."]}, "run_times": {"this_property": ["r²SCAN+rVV10 single point with band energies, 6 runs (16 atoms, 98 k-points, spin-polarised): from 50 s (bands at 112 k-points) to 3.6 min (bands at 320 k-points) on 16 vCPUs, summing to 12 min.", "BoltzTraP2, band interpolation and Boltzmann transport (16 atoms, 10 bands, 429 irreducible k-points): 12 s on 4 vCPUs (Intel Xeon).", "Together these used 3.2 vCPU-hours."]}}